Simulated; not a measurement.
{"formula": "BaCaZnO3", "space_group": "Cmcm", "property": "electric field gradients and quadrupole couplings", "method": {"name": "r²SCAN", "program": "dft", "known_error": "In our tests on 74 crystals, 83 quadrupole couplings of various elements lay typically 10% from the measured ones, and within 25% four times in five, though small ones can be far off."}, "notes": ["The gradients are for atoms at rest. Vzz is the tensor's principal value of largest size. A coupling is the size of eQVzz/h, for the isotope's tabulated quadrupole moment Q (Stone, IAEA, INDC(NDS)-0833, 2021). A site's number counts its element's sites in the structure's order.", "The remaining notes are on the crystal's structure and ground state.", "The gap in r²SCAN is typically 20 to 30% too narrow, by our tests."], "values": {"sites": {"Ba": {"Vzz_1e21_V_per_m2": -3.91, "asymmetry": 0.27, "isotope": "137Ba", "quadrupole_coupling_size_MHz": 22.3, "highest_NQR_line_MHz": 11.3}, "Ca": {"Vzz_1e21_V_per_m2": 1.75, "asymmetry": 0.6, "isotope": "43Ca", "quadrupole_coupling_size_MHz": 1.72, "highest_NQR_line_MHz": 0.355}, "Zn": {"Vzz_1e21_V_per_m2": -5.32, "asymmetry": 0.13, "Vzz_axis": "along c", "isotope": "67Zn", "quadrupole_coupling_size_MHz": 15.7, "highest_NQR_line_MHz": 4.69}, "O1": {"Vzz_1e21_V_per_m2": 6.41, "asymmetry": 0.63, "isotope": "17O", "quadrupole_coupling_size_MHz": 3.97, "highest_NQR_line_MHz": 1.12}, "O2": {"Vzz_1e21_V_per_m2": 5.85, "asymmetry": 0.07, "isotope": "17O", "quadrupole_coupling_size_MHz": 3.62, "highest_NQR_line_MHz": 1.08}}}, "structure": {"cell": {"a": 3.517, "b": 11.813, "c": 9.103}, "sites": [["Ba", "4c", 0, 0.254, 0.25], ["Ca", "4a", 0, 0, 0], ["Zn", "4c", 0, 0.5268, 0.25], ["O", "4c", 0, 0.9373, 0.25], ["O", "8f", 0, 0.3779, 0.5789]], "relaxed_in": "r²SCAN", "starting_structure": "a calculated one from the Alexandria database"}, "ground_state": {"method": "r²SCAN", "program": "dft", "energy_above_hull_meV_per_atom": 86, "magnetic_order": "none"}, "run_times": {"this_property": ["r²SCAN single point with electric field gradients (12 atoms, 192 k-points): 14 s on 4 vCPUs (AMD EPYC)."]}}